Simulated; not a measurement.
{"title": "On MgF₂(110), Al(CH₃)₃ hands one CH₃ to one Mg atom, and leaves with one of the surface's halogen atoms", "sort": "barrier of a ligand exchange", "process": "A model of a step in thermal atomic layer etching. Materials and reagents are varied systematically, so this pair needn't be a known or workable etch.", "equation": "F* + Al(CH₃)₃ → CH₃* + AlF(CH₃)₂", "notation": "A star marks what is bound to the surface. Each gas is the one written molecule, though some would condense or form dimers, as those of Al and Ga do strongly.", "surface": "MgF₂(110). The reacting atom is one of the top Mg atoms, chosen for its low coordination. It starts with 5 F as neighbours, of which no F is terminal. Only paths that hand the ligand to that atom were searched.", "series": [{"series": "On fluorides and fluorinated surfaces, Al(CH₃)₃ hands one CH₃ to a metal atom, and leaves with one of the surface's halogen atoms", "what_changes": "the surface", "here": "MgF₂(110)"}, {"series": "On the (110) face of a rutile difluoride, Al(CH₃)₃ hands one CH₃ to a metal atom, and leaves with one of the surface's halogen atoms", "what_changes": "the compound", "here": "MgF₂"}, {"series": "On MgF₂(110), a reagent hands one CH₃ to one Mg atom, and leaves with one of the surface's halogen atoms", "what_changes": "the reagent", "here": "Al(CH₃)₃"}, {"series": "On MgF₂(110), M(CH₃)₃ hands one CH₃ to one Mg atom, and leaves with one of the surface's halogen atoms", "what_changes": "the central atom M", "here": "Al"}, {"series": "On MgF₂(110), a compound of Al hands one CH₃ to one Mg atom, and leaves with one of the surface's halogen atoms", "what_changes": "the ligands that stay", "here": "Al(CH₃)₃"}, {"series": "On MgF₂(110), Al(CH₃)₂L hands one L to one Mg atom, and leaves with one of the surface's halogen atoms", "what_changes": "the ligand L", "here": "CH₃"}, {"series": "On MgF₂(110), Al(CH₃)₃ hands one CH₃ after another to one Mg atom", "what_changes": "the number that the atom has already", "here": 0}, {"series": "On MgF₂(110), AlL₃ hands one L to one Mg atom, and leaves with one of the surface's halogen atoms", "what_changes": "the ligand L", "here": "CH₃"}], "method": {"slab": "The slab was cut from the crystal, at r²SCAN+rVV10's lattice, as a stoichiometric and nonpolar one whose ending the learned potential PET-MAD chose. Both its sides were relaxed in r²SCAN+rVV10 before its lowest atoms were held. For this record DFT relaxed all but the 40 held atoms of the slab's 144 (Mg₄₈F₉₆), in a periodic cell of 13.02 by 13.78 Å at 62° (1.58 nm²) that is 25 Å high.", "dft": "Plane-wave PAW DFT, with a cutoff of 570 eV (around which the plane waves fade out), the Γ point alone, Gaussian smearing of 0.02 eV and a dipole correction. Each gas is one molecule in a box, at the same cutoff. Structures were converged on r²SCAN+rVV10's own forces, to 0.03 eV/Å unless a doubt says otherwise, by our optimiser, in which a learned potential only chooses the next point. Each energy is then a single point with a search for lower electronic states, magnetic ones included. The values in HSE06-D3(BJ), rev-vdW-DF2, RPBE and ωB97M-V are such single points on r²SCAN+rVV10's structures, and not those methods' own minima or saddles. RPBE has no dispersion term, so can put a state that dispersion binds, as it does a large adsorbed molecule, far too high.", "search": "Paths were searched with the potential PET-MAD (PET-MAD-S 1.6, learned from r²SCAN without spin), with D3(BJ) added. From 48 choices of reacting atoms it relaxed 291 poses with the bonds half made, tried to climb from 50 of them to saddles, and drove the bonds from 30 other starts, and found 32 paths, repeats included. The choices were of these sorts: Al goes to a bridging F that isn't bonded to that Mg atom; Al goes to a bridging F of the same Mg atom. 2 of the lowest paths were then tried in the DFT run that was kept. A path, or another reaction altogether, may exist. Where a path's products lie above its saddle, it was ranked mostly by their energy in the potential.", "warnings": "The optimiser's points go through the program's interface for dynamics, which can warn of a trajectory's energy whenever the search jumps to an unrelated structure. A real change of electronic state at a given structure shows against its single point, and is then listed as a doubt."}, "known_errors": ["This sort missed our check against the temperatures at which chlorosilanes begin to exchange Cl for F on fluoride powders, which tests only an order. Over 14 cases, the path's highest point over the free reagent in r²SCAN+rVV10 put 16 of 22 like pairs (73%) in the measured order, where the mark was 75% and chance gives 50%. No other reagent or sort of surface was tested. Si(CH₃)₄, which doesn't react, lay above SiCl₄ on 5 of the 5 fluorides that have both values, where the mark was 5 of 6. No single step's measured barrier was found.", "A search with twice the effort and another seed led DFT to a highest saddle or a product over 0.1 eV lower in 8 of 28 repeated cases (by up to 1.19 eV), and to another sort of outcome in 3. On bare oxides alone, it found a lower one in 4 of 7. A finer k-mesh changed 14 cases' energies by 0.003 eV on average (0.4% of their mean size), and by at most 0.01.", "Molecules and crystals passed our check of the changes between like cases, against measured or tabulated enthalpies, which include the vibrations that these energies lack. r²SCAN+rVV10's mean errors, with their shares of the enthalpies' mean size, were 0.17 eV (5%) for 19 sublimations of halides, 0.10 eV (9%) for 13 gaseous dimers and adducts, 0.31 eV (33%) for 9 gas reactions that each exchange two to four F for Cl (half of it from InF₃ alone) and 0.33 eV (35%) for 4 reactions that form gaseous acetylacetonates. In the first two groups its values mostly lie above the enthalpies. On r²SCAN+rVV10's structures the four shares were 4, 8, 50 and 52% in HSE06-D3(BJ); 11, 10, 39 and 46% in rev-vdW-DF2; 43, 42, 41 and 53% in RPBE; 4, 5, 35 and 24% in ωB97M-V.", "Energies are electronic ones, extrapolated to no smearing, with no zero-point, thermal or entropy terms and no spin–orbit coupling. They hold for this slab and coverage, and the slab's size wasn't varied for this case.", "No deeper bound state was searched for in this case."], "reacting_bonds": {"where_the_product's_search_began": "Al goes to a bridging F of the same Mg atom", "bonds_to_form": ["C146–Mg47", "Al145–F96"], "bonds_to_break": ["Al145–C146"], "bonds_free_to_break_or_stay": ["F96–Mg22", "F96–Mg47", "F96–Mg48"]}, "outcome": "No path for this step was found, so the barrier is unknown. The search ended thus: “The search hadn't ended after 540 DFT calculations.” The product is the lowest that a separate search with the potential found, relaxed by DFT.", "values": [{"quantity": "barrier", "definition": "No path was found.", "eV": null}, {"quantity": "adsorption energy", "definition": "The energy of the adsorbed complex less that of the reactants apart. It's negative where the gas binds. That state is a chemically bound adduct, with Al145–F133 formed. Only places near the reacting sites were searched.", "eV": {"r²SCAN+rVV10": -1.47, "HSE06-D3(BJ)": -1.41, "rev-vdW-DF2": -1.11, "RPBE": -0.03, "ωB97M-V": -1.4}, "agreement": "The slab's 4 methods with dispersion agree on the sign, and span 0.36 eV, or 24% of r²SCAN+rVV10's value."}, {"quantity": "reaction energy", "definition": "The energy of the products apart less that of the reactants apart. It's negative where the step releases energy.", "eV": {"r²SCAN+rVV10": 1.4, "HSE06-D3(BJ)": 1.37, "rev-vdW-DF2": 1.37, "RPBE": 1.51, "ωB97M-V": 1.38}, "agreement": "The slab's 4 methods with dispersion agree on the sign, and span 0.03 eV, or 2% of r²SCAN+rVV10's value. RPBE, without dispersion, has the same sign as r²SCAN+rVV10."}], "notes": ["DFT also converged a saddle of a proposed path, at -1.33 eV from the reactants apart, which isn't on the path that is given."], "states": {"about": "All of these are r²SCAN+rVV10's, unless a key names another method. An atom's number is its place in the cell, and a bonded neighbour is any atom within about 1.3 times the sum of the covalent radii, which at a saddle can be a mere contact. Energies count from the surface before the step, with any arriving gas far away. Stiff vibrations are the harmonic ones above 1300 cm⁻¹, of the atoms around the reacting bonds alone. A slab's gap and edges are those of the whole thin slab at its k-points, surface states and underside included, so they aren't the material's own. Where a molecule has no bound empty level, its LUMO is a state of its box. The dipole is the whole cell's, and is positive where its positive end is on top.", "in_order": [{"state": "the surface before the step", "is": "a minimum", "lengths_Å": {"F96–Mg22": 2.03, "F96–Mg47": 1.96, "F96–Mg48": 1.96}, "bonded_neighbours_Å": {"Mg22": "F129 1.90, F130 1.90, F97 2.03, F96 2.03, F98 2.08, F95 2.08", "Mg47": "F111 1.91, F96 1.96, F128 1.96, F121 1.96, F118 1.96", "Mg48": "F114 1.91, F124 1.96, F121 1.96, F99 1.96, F96 1.96", "F96": "Mg47 1.96, Mg48 1.96, Mg22 2.03"}, "bader_charges_e": {"Mg22": 1.79, "Mg47": 1.8, "Mg48": 1.8, "F96": -0.9}, "gap_eV": {"r²SCAN+rVV10": 6.8, "HSE06-D3(BJ)": 8.13}, "band_edges_from_the_vacuum_eV": {"r²SCAN+rVV10": {"highest_filled": -9.2, "lowest_empty": -2.39}, "HSE06-D3(BJ)": {"highest_filled": -10.34, "lowest_empty": -2.21}}, "dipole_e_Å": 0.0}, {"state": "the arriving gas", "is": "a molecule of AlC₃H₉", "lengths_Å": {"Al145–C146": 1.95}, "stiff_vibrations_per_cm": [1443, 1446, 3009, 3071, 3098], "bonded_neighbours_Å": {"Al145": "C146 1.95, C150 1.95, C154 1.95", "C146": "H147 1.09, H148 1.09, H149 1.10, Al145 1.95"}, "bader_charges_e": {"Al145": 2.35, "C146": -0.75}, "homo_lumo_gap_eV": {"r²SCAN+rVV10": 5.76, "HSE06-D3(BJ)": 6.42}}, {"state": "the adsorbed complex", "is": "a minimum off the path, the lowest that was found with the gas whole, which may lie at another site", "energy_eV": -1.47, "lengths_Å": {"Al145–C146": 2.01, "Al145–F133": 1.9, "C146–Mg47": 2.54}, "stiff_vibrations_per_cm": [1449, 1480, 2971, 3013, 3057], "bonded_neighbours_Å": {"Mg47": "F96 1.97, F111 1.98, F128 1.98, F118 1.99, F121 2.01, C146 2.54", "F133": "Al145 1.90, Mg36 2.02, Mg34 2.12", "Al145": "F133 1.90, C154 1.95, C150 2.01, C146 2.01", "C146": "H148 1.10, H147 1.10, H149 1.10, Al145 2.01, Mg47 2.54"}, "bader_charges_e": {"Mg47": 1.79, "F133": -0.93, "Al145": 2.43, "C146": -0.78, "sum over the atoms from the gas": 0.06}, "gap_eV": {"r²SCAN+rVV10": 4.36, "HSE06-D3(BJ)": 5.17}, "dipole_e_Å": 0.06, "other_bonds_since_the_reactants": "Mg48–C150 and F133–Al145 formed"}, {"state": "the surface after the step", "is": "a minimum", "lengths_Å": {"C146–Mg47": 2.26}, "stiff_vibrations_per_cm": [1384, 1435, 1449, 2891, 2915, 3144], "bonded_neighbours_Å": {"Mg22": "F130 1.89, F129 1.89, F97 1.98, F95 2.04, F98 2.04", "Mg47": "F111 1.94, F118 1.96, F121 1.97, F128 2.01, H147 2.12, C146 2.26", "Mg48": "F114 1.94, F124 1.96, F121 1.97, F99 2.01, H148 2.12, C146 2.26", "C146": "H149 1.09, H148 1.11, H147 1.11, Mg47 2.26, Mg48 2.26"}, "bader_charges_e": {"Mg22": 1.79, "Mg47": 1.77, "Mg48": 1.77, "C146": -0.74}, "gap_eV": {"r²SCAN+rVV10": 5.43, "HSE06-D3(BJ)": 6.23}, "band_edges_from_the_vacuum_eV": {"r²SCAN+rVV10": {"highest_filled": -7.75, "lowest_empty": -2.33}, "HSE06-D3(BJ)": {"highest_filled": -8.37, "lowest_empty": -2.13}}, "dipole_e_Å": 0.06, "other_bonds_since_the_reactants": "Mg47–H147, Mg48–C146 and Mg48–H148 formed"}, {"state": "the leaving gas", "is": "a molecule of AlC₂H₆F", "lengths_Å": {"Al145–F96": 1.66}, "bonded_neighbours_Å": {"F96": "Al145 1.66", "Al145": "F96 1.66, C150 1.94, C154 1.94"}, "bader_charges_e": {"F96": -0.89, "Al145": 2.41}, "homo_lumo_gap_eV": {"r²SCAN+rVV10": 6.15, "HSE06-D3(BJ)": 6.69}}]}, "structures": {"about": "Positions in Å of the reacting groups and the atoms that hold them, with the vacuum along +z. The minima and saddles are r²SCAN+rVV10's. The slab is periodic in its plane, so two bonded atoms may be printed a cell apart.", "the surface before the step": "Mg22 13.02 4.56 13.93; Mg47 16.28 3.04 13.72; Mg48 16.28 6.07 13.72; F95 13.02 3.04 12.52; F96 15.05 4.56 13.90; F97 10.99 4.55 13.90; F98 13.02 6.07 12.52; F99 15.05 7.59 13.90; F111 16.27 3.04 11.81; F114 16.27 6.07 11.81; F118 17.50 1.52 13.90; F121 17.50 4.55 13.90; F124 17.50 7.59 13.90; F128 15.05 1.52 13.90; F129 13.02 3.04 15.07; F130 13.02 6.07 15.07", "the surface after the step": "Mg22 12.97 4.55 13.93; Mg47 16.37 3.07 13.76; Mg48 16.37 6.04 13.76; F95 13.14 3.08 12.53; F97 11.00 4.56 13.81; F98 13.14 6.03 12.53; F99 15.08 7.57 13.95; F111 16.20 3.04 11.83; F114 16.20 6.07 11.83; F118 17.55 1.50 13.84; F121 17.63 4.56 13.51; F124 17.55 7.61 13.84; F128 15.08 1.54 13.95; F129 12.89 3.03 15.05; F130 12.90 6.08 15.05; C146 15.47 4.55 15.21; H147 15.98 3.72 15.74; H148 15.96 5.40 15.74; H149 14.49 4.54 15.67"}, "run_times": ["search for a molecule's low forms with the learned potential OrbMol-v2, 2 runs (10 to 13 atoms): 18 s each on 8 vCPUs (AMD EPYC).", "search for the step's paths with the learned potential PET-MAD and D3(BJ), 2 runs (157 atoms): 4,452 to 8,012 s each on 16 vCPUs (AMD EPYC, Intel Xeon).", "r²SCAN+rVV10 relaxation, with the learned potential PET-MAD choosing the steps, 12 runs (144 to 157 atoms): 34 to 523 s each on 16 vCPUs (AMD EPYC, Intel Xeon).", "r²SCAN+rVV10 single point, with a search for lower electronic states, 12 runs (144 to 157 atoms): 54 to 543 s each on 16 vCPUs (AMD EPYC, Intel Xeon, Intel Xeon Platinum 8488C).", "r²SCAN+rVV10 relaxation of a molecule in the DFT code, with the learned potential PET-MAD choosing the steps, 3 runs (10 to 13 atoms): 21 to 61 s each on 8 vCPUs (AMD EPYC, Intel Xeon).", "r²SCAN+rVV10 single point of a molecule in the DFT code, with a search for lower electronic states, 5 runs (10 to 13 atoms): 26 to 86 s each on 8 vCPUs (AMD EPYC, Intel Xeon).", "r²SCAN+rVV10 search for saddles and their ends in the DFT code, with the learned potential PET-MAD choosing the steps, 2 runs (157 atoms): 7,955 to 9,893 s each on 16 vCPUs (AMD EPYC).", "search for the lowest product with the learned potential PET-MAD and D3(BJ) (157 atoms): 437 s on 16 vCPUs (AMD EPYC).", "rev-vdW-DF2 single point of a molecule in the DFT code, with a search for lower electronic states, 4 runs (10 to 13 atoms): 19 to 110 s each on 8 vCPUs (AMD EPYC, Intel Xeon).", "RPBE single point of a molecule in the DFT code, with a search for lower electronic states, 4 runs (10 to 13 atoms): 11 to 52 s each on 8 vCPUs (AMD EPYC, Intel Xeon).", "HSE06-D3(BJ) single point of a molecule in the DFT code, with a search for lower electronic states, 4 runs (10 to 13 atoms): 29 to 78 s each on 8 vCPUs (AMD EPYC, Intel Xeon).", "ωB97M-V single point of a molecule in the DFT code, with a search for lower electronic states, 2 runs (10 to 13 atoms): 118 to 306 s each on 8 vCPUs (AMD EPYC, Intel Xeon).", "rev-vdW-DF2 single point, with a search for lower electronic states, 6 runs (144 to 157 atoms): 40 to 110 s each on 16 vCPUs (AMD EPYC, Intel Xeon).", "RPBE single point, with a search for lower electronic states, 6 runs (144 to 157 atoms): 31 to 68 s each on 16 vCPUs (AMD EPYC, Intel Xeon).", "HSE06-D3(BJ) single point, with a search for lower electronic states, 4 runs (144 to 157 atoms): 401 to 765 s each on 16 vCPUs (Intel Xeon).", "ωB97M-V single point, with a search for lower electronic states, 4 runs (144 to 157 atoms): 844 to 1,490 s each on 16 vCPUs (AMD EPYC, Intel Xeon).", "r²SCAN+rVV10 force constants by finite differences in the DFT code, 4 runs (144 to 157 atoms): 479 to 1,447 s each on 16 vCPUs (AMD EPYC, Intel Xeon).", "r²SCAN+rVV10 force constants by finite differences in the DFT code, 2 runs (10 to 13 atoms): 149 to 542 s each on 8 vCPUs (Intel Xeon).", "HSE06-D3(BJ) single point, with a search for lower electronic states (144 atoms): 17 s on one H100.", "ωB97M-V single point, with a search for lower electronic states, 2 runs (144 to 147 atoms): 32 to 35 s each on one H200.", "search for low forms with the learned potential PET-MAD and D3(BJ) (147 atoms): 1,009 s on 16 vCPUs (AMD EPYC).", "HSE06-D3(BJ) single point, with a search for lower electronic states (147 atoms): 17 s on one H200.", "r²SCAN+rVV10 relaxation of a molecule in the DFT code, with the learned potential OrbMol-v2 choosing the steps, 2 runs (10 to 13 atoms): 20 to 28 s each on 16 vCPUs (AMD EPYC).", "a run of the DFT code that needed more memory, 2 runs (10 to 13 atoms): 31 to 49 s each on 8 vCPUs (AMD EPYC).", "ωB97M-V single point of a molecule in the DFT code, with a search for lower electronic states, 2 runs (10 to 13 atoms): 19 s each on one H200."]}